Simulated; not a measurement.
{"formula": "GdSnO", "space_group": "P4/nmm", "property": "surface energy and work function", "of": {"face": "(1 0 0)", "termination": "GdSnO, with GdSnO at 1.99 Å beneath it as cut"}, "method": {"name": "r²SCAN on a slab", "program": "dft", "known_error": "In our r²SCAN tests on four faces of Fe and Ni, work functions were 0.25 to 1.0 eV too low, and Fe's mean surface energy matched measurement; other magnets' are untested."}, "notes": ["The slab was started in the crystal's magnetic order, and no other was tried at the face.", "The surface stress is rough: in our test on one face of a metal, it went from 0.8 to 1.9 N/m with the mesh and the thickness.", "The moments are sizes, for each element's outermost atoms, however deep those lie. Each is within a sphere whose radius is about 0.4 of its atom's shortest bond, so a change in that bond at the face changes the value by that alone.", "The cut breaks 12.7 Gd–Sn (3.60 Å), 6.3 Gd–Gd (3.57 Å), 6.3 Gd–O (2.27 Å) and 6.3 Sn–Sn (3.07 Å) bonds per nm², for the two new faces together.", "The slab is bare and stoichiometric. A learned potential (PET-OMat, with Tb for Gd) chose its cut and starting positions, from which r²SCAN relaxed it. A reconstruction may have been missed, and no other thickness was tried.", "The values leave out spin–orbit coupling.", "The remaining notes are on the crystal's structure and ground state.", "Without a U, r²SCAN can turn an insulating oxide or halide with moments into a metal.", "r²SCAN can choose the wrong magnetic order in a metal."], "caution": "Some of these results are doubtful; see the notes after them.", "values": {"surface_energy_J_per_m2": 0.87, "work_function_eV": 3.24, "tensile_surface_stress_averaged_over_directions_N_per_m": -0.7, "outer_atoms_move_out_from_slab_middle_A": {"Gd": -0.16, "Sn": -0.43, "O": 0.01}, "moment_within_spheres_of_topmost_atoms_μB": {"Gd": 6.8}, "their_moment_within_spheres_in_the_crystal_μB": {"Gd": 6.85}}, "structure": {"origin_choice": 2, "cell": {"a": 3.979, "c": 7.918}, "sites": [["Gd", "2c", 0.25, 0.25, 0.1391], ["Sn", "2c", 0.25, 0.25, 0.5768], ["O", "2a", 0.75, 0.25, 0]], "relaxed_in": "r²SCAN", "starting_structure": "a guess, made by putting other elements into another crystal's structure, and relaxing or resizing it with learned potentials", "slab": {"atoms": 18, "thickness_A": 11.9, "surface_cell": {"a": 3.98, "b": 7.92, "gamma": 90.0}}}, "ground_state": {"method": "r²SCAN", "program": "dft", "energy_above_hull_meV_per_atom": 0, "magnetic_order": "antiferromagnetic"}, "notes_on_the_results": {"notes": ["The final run, on a finer mesh than the relaxation's, leaves forces of up to 0.13 eV/Å, so the moves are rough.", "Another cut of this face gives 0.94 J/m²."]}, "run_times": {"this_property": ["The learned potential PET-OMat, first guess at the structure, which DFT may not use (6 atoms): 8 s on 4 vCPUs (AMD EPYC).", "The learned potential PET-OMat, screening and relaxations of candidate slabs, 3 runs (at most 96 atoms): from 34 s (1 face) to 3.4 min (12 faces) on 16 vCPUs (AMD EPYC), summing to 4.6 min.", "r²SCAN relaxation in a fixed cell, 4 runs (spin-polarised, cell with vacuum): from 33 s (12 atoms, 100 k-points, 5 steps) to 2.9 min (36 atoms, 30 k-points, 7 steps) on 16 vCPUs (AMD EPYC), summing to 5.9 min.", "r²SCAN single point, 8 runs (spin-polarised): from 20 s (6 atoms, 1,764 k-points) to 3.3 min (36 atoms, 56 k-points, cell with vacuum) on 16 vCPUs (AMD EPYC), summing to 8.7 min.", "Together these used 5.1 vCPU-hours.", "These runs were for 4 cuts of its faces together."]}}